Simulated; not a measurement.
{"formula": "Gd3RhAl3Ge2", "space_group": "P-62m", "property": "magnetic ground state among collinear orders", "method": {"name": "r²SCAN", "program": "dft", "known_error": "On compounds whose moments are Gd's in our tests, it told rightly whether a magnet has a net moment or is an antiferromagnet in 74 of 88, and gave a net moment to 14 of the 68 antiferromagnets. Its competing phases and elements may have used any of our builds. Put on one zero, their energies agreed within 0.13 meV per atom in nine of ten, but about one magnetic run in fifty ended in another state."}, "notes": ["The moments are spins alone, and a site's is that within a sphere whose radius is about 0.4 of its atom's shortest bond.", "The polarisation is averaged over about 0.1 eV.", "r²SCAN can choose the wrong magnetic order in a metal."], "caution": "Some of these results are doubtful; see the notes after them.", "structure": {"cell": {"a": 7.005, "c": 4.257}, "sites": [["Gd", "3f", 0.4126, 0, 0], ["Rh", "1a", 0, 0, 0], ["Al", "3g", 0.7727, 0, 0.5], ["Ge", "2d", "1/3", "2/3", 0.5]], "relaxed_in": "r²SCAN", "starting_structure": "a calculated one from the Open Quantum Materials Database"}, "values": {"magnetic_order": "ferromagnetic", "kind_of_order_is_decided_in_this_method": false, "net_moment_μB_per_formula_unit": 21.73, "magnetisation_T": 1.4, "site_moments_μB": {"Gd": 7.09, "Ge": -0.07}, "spin_polarisation_at_fermi_level_percent": 18, "list_of_orders": [{"order": "spins opposed in 1/3 of the Gd–Gd pairs at 3.66 Å, none at 4.26 Å and 2/3 at 5.01 Å", "energy_meV_per_magnetic_atom": -2.9}, {"order": "spins opposed in none of the Gd–Gd pairs at 3.66 Å, all at 4.26 Å and none at 5.01 Å", "energy_meV_per_magnetic_atom": -0.6}, {"order": "parallel spins", "energy_meV_per_magnetic_atom": 0}, {"order": "spins opposed in 2/3 of the Gd–Gd pairs at 3.66 Å, all at 4.26 Å and 2/3 at 5.01 Å", "energy_meV_per_magnetic_atom": 0.7}]}, "ground_state": {"method": "r²SCAN", "program": "dft", "energy_above_hull_meV_per_atom": 0}, "notes_on_the_results": {"notes": ["By their coarse meshes of k-points, the list's energies can be several meV off.", "The magnetic order is undecided, since the lowest states are too close to rank with confidence. One of them has opposed spins and no net moment, and the values are for another.", "This is the lowest state found from nine collinear starts. The list's distances and energies, per Gd, are from rougher runs with fewer k-points, on the structure relaxed from parallel spins. With the two compared states relaxed and with the full k-points, the best other state lies 0.2 meV per Gd higher. The list leaves out further states, from +1.4 up."]}}